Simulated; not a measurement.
{"formula": "NaSr2OsO6", "space_group": "P2_1/c", "property": "surface energy and work function", "of": {"face": "(0 1 0)", "termination": "O, with O at 0.50 Å beneath it as cut"}, "method": {"name": "r²SCAN on a slab", "program": "dft", "known_error": "In our r²SCAN tests on four faces of Fe and Ni, work functions were 0.25 to 1.0 eV too low, and Fe's mean surface energy matched measurement; other magnets' are untested."}, "notes": ["The slab was started in the crystal's magnetic order, and no other was tried at the face.", "The surface stress is rough: in our test on one face of a metal, it went from 0.8 to 1.9 N/m with the mesh and the thickness.", "The moments are sizes, for each element's outermost atoms, however deep those lie. Each is within a sphere whose radius is about 0.4 of its atom's shortest bond, so a change in that bond at the face changes the value by that alone.", "The cut isn't flat, but goes round some atoms.", "The cut breaks 17.4 Sr–O (2.54 to 2.83 Å) and 8.7 Na–O (2.28 to 2.33 Å) bonds per nm², for the two new faces together.", "The slab is bare and stoichiometric. A learned potential (PET-OMat) chose its cut and starting positions, from which r²SCAN relaxed it. A reconstruction may have been missed, and no other thickness was tried.", "The values leave out spin–orbit coupling.", "The remaining notes are on the crystal's structure and ground state.", "Without a U, r²SCAN can turn an insulating oxide or halide with moments into a metal.", "The magnetic orders were compared without spin–orbit coupling, which is strong on Os, and can change which is lowest.", "r²SCAN can give a metal moments that are too large, or that the real one lacks, and can choose the wrong order."], "caution": "The crystal's structure or ground state is in some doubt; see the notes after the results.", "structure": {"cell": {"a": 5.665, "b": 5.828, "c": 9.935, "beta": 125.24}, "sites": [["Na", "2a", 0, 0, 0], ["Sr", "4e", 0.2567, 0.0521, 0.7462], ["Os", "2d", 0.5, 0, 0.5], ["O", "4e", 0.1967, 0.0221, 0.273], ["O", "4e", 0.2635, 0.6801, 0.0371], ["O", "4e", 0.3697, 0.2347, 0.042]], "relaxed_in": "r²SCAN", "starting_structure": "a calculated one from the Open Quantum Materials Database", "slab": {"atoms": 40, "thickness_A": 11.7, "surface_cell": {"a": 5.67, "b": 8.11, "gamma": 89.5}}}, "values": {"surface_energy_J_per_m2": 0.75, "work_function_eV": 4.41, "tensile_surface_stress_averaged_over_directions_N_per_m": -0.8, "outer_atoms_move_out_from_slab_middle_A": {"O": -0.32}, "moment_within_spheres_of_topmost_atoms_μB": {"Os": 0.26}, "their_moment_within_spheres_in_the_crystal_μB": {"Os": 0.42}}, "ground_state": {"method": "r²SCAN", "program": "dft", "energy_above_hull_meV_per_atom": 0, "magnetic_order": "ferromagnetic"}, "notes_on_the_results": {"notes": ["The remaining notes are on the crystal's structure and ground state.", "Learned potentials relaxed some other structures of this formula and put them higher, and DFT didn't calculate them, so one may still be lower."]}, "run_times": {"this_property": ["The learned potential PET-OMat, first guess at the structure, which DFT may not use (20 atoms): 12 s on 4 vCPUs (AMD EPYC).", "The learned potential PET-OMat, screening and relaxations of candidate slabs, 3 runs (at most 96 atoms): from 2.0 min (1 face) to 5.1 min (14 faces) on 16 vCPUs, summing to 9.4 min.", "r²SCAN relaxation in a fixed cell, 3 runs (40 atoms, spin-polarised, cell with vacuum): from 2.3 min (35 k-points, 7 steps) to 3.9 min (49 k-points, 8 steps) on 16 vCPUs (AMD EPYC), summing to 9.1 min.", "r²SCAN single point, 6 runs (spin-polarised): from 61 s (20 atoms, 800 k-points) to 4.0 min (40 atoms, 100 k-points, cell with vacuum) on 16 vCPUs (AMD EPYC), summing to 13 min.", "Together these used 8.3 vCPU-hours.", "These runs were for 3 cuts of its faces together."]}}